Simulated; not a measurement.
{"material": "amorphous Si₆₁Al₂₇B₁₂ oxynitride with 14% N", "family": "silicate glasses and oxynitrides", "design": {"base": "Si", "second": "B", "second_percent": 12, "third": "Al", "third_percent": 27, "fourth": null, "fourth_percent": 0, "nitrogen": 14}, "nominal_atomic_percent": {"Al": 10.05, "B": 4.47, "N": 8.79, "O": 53.99, "Si": 22.7}, "method": "One cell of this glass, which learned potentials quenched from the melt and DFT then relaxed. One cell's values scatter about the glass's. Springs kept the hot anions from pairing. So fast a quench leaves more disorder than a real glass has, and the composition may really crystallise or unmix. VASP then calculated the cells in r²SCAN+rVV10 at one k-point, without spin. A cell counts as relaxed if no force is over 0.15 eV/Å. A learned potential proposes how the ions follow a strain or a field, and directions in which it slides are pinned. That can leave one cell's modulus a fifth too high. The moduli are Voigt's averages, an upper bound. Neighbours are counted within 1.32 times the cation's usual distance to its three nearest anions, and their means are over the cations. The mean bond length averages each kind of bond's median. The formation energy is from the elements' crystals and molecules, whose runs had their own cutoff and k-meshes, with no correction. The electrons' responses are plain r²SCAN's. The spectrum is of independent electrons on a finer mesh, with the empty bands raised by HSE06's shift. Tauc's line is fitted where α is 30,000 to 200,000 per cm, and no gap is given where it ends well below the cells' lowest transitions. The index is at 633 nm, from ε∞ in a finite field, with that spectrum's dispersion.", "check_against_measurements": {"summary": "Against measurements on dense films and bulk glasses of oxides and oxynitrides, this method's mean error, and its root-mean-square error in a change, were: density 1% low and 5% (45 cases); Young's modulus 18% low and 21% (29 cases); index 1% high and 3% (34 cases); dielectric constant κ 3% low and 37% (76 cases); Tauc gap 13% low and 23% (31 cases, and 1 with no value). Over amorphous materials of all sorts, they were 1% high and 2% for 50 bond lengths, and 1% high and 13% for 53 coordination numbers. No formation energy or thermal conductivity was compared.", "properties": {"density": {"bar": "met", "least_change_taken_as_resolved": "12%"}, "Young's modulus": {"bar": "missed, with an error in a change of 21% (23% among films), against a bar of 11% and 64% for predicting no change", "least_change_taken_as_resolved": "26%"}, "refractive index": {"bar": "missed, with an error in a change of 4.1% among films, against a bar of 3.5% and 19% for predicting no change", "least_change_taken_as_resolved": "7%"}, "dielectric constant κ": {"bar": "missed, with an error in a change of 37% (45% among films), against a bar of 15% and 90% for predicting no change", "least_change_taken_as_resolved": "57%"}, "Tauc gap": {"bar": "missed, with an error in a change of 23%, against a bar of 9% and 39% for predicting no change", "least_change_taken_as_resolved": "26%"}, "mean bond length": {"bar": "missed, with an error in a change of 2.7% among films, against a bar of 2% and 22% for predicting no change", "least_change_taken_as_resolved": "4%"}, "mean coordination number": {"bar": "missed, with an error in a change of 13% (15% among films), against a bar of 10% and 69% for predicting no change", "least_change_taken_as_resolved": "17%"}}}, "caution": "Some of these results are doubtful; see the notes after them.", "atoms_in_the_cell": {"Al": 10, "B": 5, "N": 9, "O": 55, "Si": 23}, "density_g_per_cm3": 2.487, "youngs_modulus_gpa": 98.031, "mean_coordination": 3.947, "mean_bond_length_angstrom": 1.671, "formation_energy_ev_per_atom": -2.642, "static_dielectric_constant": 5.077, "refractive_index": 1.587, "tauc_gap_ev": 6.145, "bulk_modulus_gpa": 65.487, "shear_modulus_gpa": 39.196, "electronic_dielectric_constant": 2.481, "hse06_gap_between_levels_at_gamma_ev": 4.467, "failures": [], "structure_from_the_learned_potential": {"cubic_cell_side_angstrom": 10.994, "positions_angstrom": {"Al": [[0.735, 6.81, 0.387], [2.572, 1.796, 1.407], [7.372, 5.216, 6.106], [3.939, 10.629, 2.295], [7.931, 5.528, 0.172], [3.518, 10.462, 10.651], [10.029, 8.784, 4.19], [6.16, 6.409, 1.979], [9.978, 7.13, 9.288], [7.652, 10.398, 6.045]], "B": [[3.896, 6.611, 0.97], [1.721, 9.145, 1.811], [9.212, 6.056, 4.17], [3.946, 10.297, 5.442], [1.401, 0.148, 3.32]], "N": [[5.957, 1.174, 8.325], [6.973, 7.042, 6.373], [8.89, 4.911, 4.984], [4.922, 9.713, 9.679], [6.933, 9.619, 7.547], [7.586, 0.181, 9.829], [0.42, 5.049, 0.965], [10.558, 3.668, 7.807], [8.959, 7.409, 4.622]], "O": [[6.395, 5.146, 0.776], [4.35, 10.896, 6.568], [8.221, 9.542, 0.636], [9.683, 8.828, 2.505], [7.837, 7.06, 1.182], [1.978, 10.668, 9.887], [0.208, 1.612, 9.289], [4.594, 10.601, 4.205], [6.033, 4.45, 5.382], [9.518, 2.113, 5.158], [6.178, 7.397, 8.966], [8.704, 7.923, 8.498], [2.658, 6.038, 0.606], [2.945, 9.546, 1.266], [7.657, 2.913, 10.021], [3.495, 7.416, 8.88], [5.464, 9.666, 2.195], [8.785, 1.713, 7.98], [9.679, 5.892, 2.846], [0.842, 7.164, 9.587], [4.607, 2.438, 6.236], [0.558, 0.662, 4.25], [6.895, 0.583, 3.213], [2.612, 6.832, 5.176], [9.367, 10.414, 5.261], [6.497, 6.916, 3.613], [0.55, 8.554, 4.931], [1.82, 5.34, 3.166], [10.309, 6.018, 7.673], [8.839, 4.073, 1.007], [2.586, 0.784, 2.963], [1.878, 5.471, 7.956], [1.074, 1.3, 0.726], [2.76, 3.475, 1.528], [1.178, 8.002, 1.513], [10.344, 10.562, 10.558], [0.006, 0.969, 6.812], [1.58, 8.04, 7.252], [4.642, 7.408, 0.132], [10.319, 3.421, 3.082], [7.849, 4.513, 7.636], [7.775, 3.023, 3.53], [4.401, 6.344, 2.162], [5.157, 2.627, 3.656], [0.957, 4.831, 5.629], [9.072, 5.5, 9.734], [6.738, 0.851, 5.795], [6.956, 9.319, 4.642], [1.113, 9.948, 2.762], [3.437, 4.281, 4.888], [6.592, 2.418, 1.396], [10.019, 7.545, 0.099], [3.941, 0.778, 0.835], [2.947, 9.407, 5.368], [8.909, 1.332, 0.798]], "Si": [[4.835, 3.501, 5.029], [2.022, 7.034, 8.425], [6.103, 10.228, 3.534], [5.434, 1.153, 6.713], [1.893, 8.203, 5.665], [8.788, 10.885, 10.963], [6.268, 10.498, 8.896], [10.403, 1.967, 7.959], [0.547, 4.935, 7.183], [4.829, 7.995, 9.625], [7.485, 1.649, 8.975], [8.991, 8.246, 1.208], [6.555, 2.165, 2.996], [10.372, 0.767, 5.336], [7.3, 7.591, 4.804], [10.166, 4.596, 1.981], [7.975, 2.647, 0.612], [2.248, 5.328, 4.708], [1.99, 4.853, 1.628], [0.684, 0.51, 10.378], [9.278, 4.764, 8.239], [7.236, 7.945, 7.805], [9.153, 3.399, 4.258]]}}, "structure_relaxed_by_dft": {"cubic_cell_side_angstrom": 10.968, "positions_angstrom": {"Al": [[0.733, 6.79, 0.382], [2.597, 1.795, 1.411], [7.345, 5.195, 6.097], [3.951, 10.594, 2.284], [7.899, 5.508, 0.166], [3.516, 10.439, 10.621], [9.989, 8.775, 4.182], [6.136, 6.393, 1.971], [9.95, 7.116, 9.262], [7.638, 10.388, 6.034]], "B": [[3.885, 6.592, 0.977], [1.716, 9.116, 1.81], [9.198, 6.052, 4.173], [3.932, 10.274, 5.423], [1.406, 0.155, 3.315]], "N": [[5.944, 1.176, 8.308], [6.923, 7.017, 6.358], [8.864, 4.902, 4.978], [4.922, 9.687, 9.664], [6.909, 9.597, 7.526], [7.583, 0.192, 9.808], [0.419, 5.024, 0.943], [10.534, 3.656, 7.786], [8.937, 7.398, 4.624]], "O": [[6.363, 5.121, 0.773], [4.337, 10.866, 6.552], [8.172, 9.51, 0.63], [9.649, 8.833, 2.495], [7.805, 7.036, 1.176], [1.974, 10.638, 9.86], [0.178, 1.604, 9.293], [4.59, 10.57, 4.184], [6.019, 4.424, 5.361], [9.485, 2.108, 5.153], [6.176, 7.368, 8.959], [8.682, 7.91, 8.468], [2.647, 6.031, 0.591], [2.943, 9.517, 1.26], [7.665, 2.917, 9.994], [3.488, 7.391, 8.895], [5.47, 9.621, 2.184], [8.758, 1.714, 7.942], [9.671, 5.888, 2.842], [0.834, 7.148, 9.561], [4.572, 2.433, 6.216], [0.563, 0.684, 4.236], [6.89, 0.579, 3.198], [2.601, 6.825, 5.15], [9.342, 10.394, 5.245], [6.487, 6.9, 3.597], [0.532, 8.546, 4.926], [1.791, 5.331, 3.144], [10.282, 6.006, 7.652], [8.813, 4.07, 1.01], [2.598, 0.782, 2.959], [1.883, 5.459, 7.928], [1.094, 1.295, 0.74], [2.781, 3.475, 1.521], [1.171, 7.971, 1.519], [10.327, 10.515, 10.572], [0.02, 0.96, 6.8], [1.595, 8.032, 7.237], [4.656, 7.391, 0.16], [10.301, 3.41, 3.076], [7.818, 4.496, 7.628], [7.758, 3.02, 3.496], [4.375, 6.309, 2.175], [5.136, 2.608, 3.639], [0.943, 4.827, 5.603], [9.045, 5.487, 9.713], [6.713, 0.859, 5.774], [6.953, 9.299, 4.637], [1.111, 9.926, 2.759], [3.42, 4.277, 4.856], [6.566, 2.403, 1.373], [9.988, 7.522, 0.1], [3.955, 0.772, 0.832], [2.923, 9.401, 5.329], [8.896, 1.329, 0.816]], "Si": [[4.81, 3.489, 5.008], [2.025, 7.018, 8.409], [6.105, 10.194, 3.523], [5.411, 1.158, 6.7], [1.882, 8.196, 5.644], [8.769, 10.855, 10.955], [6.264, 10.475, 8.885], [10.379, 1.956, 7.942], [0.547, 4.922, 7.162], [4.834, 7.973, 9.622], [7.469, 1.655, 8.949], [8.957, 8.224, 1.208], [6.537, 2.157, 2.975], [10.353, 0.769, 5.323], [7.28, 7.568, 4.799], [10.149, 4.59, 1.978], [7.962, 2.643, 0.613], [2.232, 5.322, 4.681], [1.984, 4.839, 1.609], [0.682, 0.503, 10.371], [9.252, 4.747, 8.223], [7.211, 7.922, 7.78], [9.128, 3.394, 4.248]]}}, "notes_on_the_results": {"known_limit": "Over the 6 cells of amorphous Si₆₁Al₂₇B₁₂ oxynitride with 14% N, 2 of the 27 B atoms have only two neighbours. The learned potential's fast quench often leaves such atoms, so boron's coordination here, and the properties that depend on it, needn't be a real glass's."}, "run_times": ["melt and quench on the learned potential PET-MAD-S 1.6 (with VASP's single points, to correct its pressure), 6 runs (97 to 102 atoms): 3,360 to 5,995 s each on 4 vCPUs (AMD EPYC, Intel Xeon).", "r²SCAN+rVV10 relaxation in VASP, 6 runs (97 to 102 atoms): 302 to 602 s each on 16 vCPUs (AMD EPYC, Intel Xeon).", "r²SCAN response to a field in VASP, 4 runs (102 atoms): 932 to 1,718 s each on 16 vCPUs (AMD EPYC, Intel Xeon).", "r²SCAN+rVV10 force constants in VASP, 4 runs (102 atoms): 428 to 702 s each on 16 vCPUs (AMD EPYC).", "r²SCAN+rVV10 elastic constants in VASP, 6 runs (97 to 102 atoms): 608 to 1,019 s each on 16 vCPUs (AMD EPYC, Intel Xeon).", "HSE06 levels in VASP, 4 runs (102 atoms): 93 to 170 s each on 16 vCPUs (AMD EPYC, Intel Xeon).", "r²SCAN optical spectrum in VASP, 4 runs (102 atoms): 369 to 599 s each on 16 vCPUs (AMD EPYC).", "r²SCAN response to a field in VASP (again, by damped steps, as the Born charges had missed their sum rule) (102 atoms): 1,376 s on 16 vCPUs (AMD EPYC)."]}